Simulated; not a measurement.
{"material": "amorphous In₃₉Ga₃₀Zn₁₉Sn₁₂ oxide", "family": "amorphous oxide semiconductors", "design": {"base": "In", "second": "Ga", "second_percent": 30, "third": "Sn", "third_percent": 12, "fourth": "Zn", "fourth_percent": 19}, "nominal_atomic_percent": {"Ga": 12.17, "In": 15.82, "O": 59.43, "Sn": 4.87, "Zn": 7.71}, "method": "One cell of this glass, which learned potentials quenched from the melt and DFT then relaxed. One cell's values scatter about the glass's. Springs kept the hot anions from pairing. So fast a quench leaves more disorder than a real glass has, and the composition may really crystallise or unmix. VASP then calculated the cells in r²SCAN+rVV10 at one k-point, without spin. A cell counts as relaxed if no force is over 0.15 eV/Å. A learned potential proposes how the ions follow a strain or a field, and directions in which it slides are pinned. That can leave one cell's modulus a fifth too high. The moduli are Voigt's averages, an upper bound. Neighbours are counted within 1.32 times the cation's usual distance to its three nearest anions, and their means are over the cations. The mean bond length averages each kind of bond's median. The formation energy is from the elements' crystals and molecules, whose runs had their own cutoff and k-meshes, with no correction. The electrons' responses are plain r²SCAN's. The spectrum is of independent electrons on a finer mesh, with the empty bands raised by HSE06's shift. Tauc's line is fitted where α is 30,000 to 200,000 per cm, and no gap is given where it ends well below the cells' lowest transitions. The index is at 633 nm, from ε∞ in a finite field, with that spectrum's dispersion.", "check_against_measurements": {"summary": "Against measurements on dense films and bulk glasses of oxides and oxynitrides, this method's mean error, and its root-mean-square error in a change, were: density 1% low and 5% (45 cases); Young's modulus 18% low and 21% (29 cases); index 1% high and 3% (34 cases); dielectric constant κ 3% low and 37% (76 cases); Tauc gap 13% low and 23% (31 cases, and 1 with no value). Over amorphous materials of all sorts, they were 1% high and 2% for 50 bond lengths, and 1% high and 13% for 53 coordination numbers. No formation energy or thermal conductivity was compared.", "properties": {"density": {"bar": "met", "least_change_taken_as_resolved": "12%"}, "Young's modulus": {"bar": "missed, with an error in a change of 21% (23% among films), against a bar of 11% and 64% for predicting no change", "least_change_taken_as_resolved": "26%"}, "refractive index": {"bar": "missed, with an error in a change of 4.1% among films, against a bar of 3.5% and 19% for predicting no change", "least_change_taken_as_resolved": "7%"}, "dielectric constant κ": {"bar": "missed, with an error in a change of 37% (45% among films), against a bar of 15% and 90% for predicting no change", "least_change_taken_as_resolved": "57%"}, "mean bond length": {"bar": "missed, with an error in a change of 2.7% among films, against a bar of 2% and 22% for predicting no change", "least_change_taken_as_resolved": "4%"}, "mean coordination number": {"bar": "missed, with an error in a change of 13% (15% among films), against a bar of 10% and 69% for predicting no change", "least_change_taken_as_resolved": "17%"}}}, "atoms_in_the_cell": {"Ga": 12, "In": 16, "O": 60, "Sn": 5, "Zn": 8}, "density_g_per_cm3": 6.076, "youngs_modulus_gpa": 97.708, "mean_coordination": 5.0, "mean_bond_length_angstrom": 2.038, "formation_energy_ev_per_atom": -1.784, "bulk_modulus_gpa": 92.64, "shear_modulus_gpa": 36.893, "failures": [], "structure_from_the_learned_potential": {"cubic_cell_side_angstrom": 10.934, "positions_angstrom": {"Ga": [[8.055, 5.788, 0.585], [8.867, 10.332, 4.206], [5.791, 0.525, 9.371], [9.128, 4.902, 6.651], [6.564, 4.464, 5.714], [5.788, 9.888, 4.556], [1.389, 8.844, 0.167], [0.744, 10.839, 2.526], [5.942, 1.273, 6.299], [5.897, 4.264, 2.555], [4.573, 9.058, 10.652], [7.528, 8.968, 6.938]], "In": [[6.729, 0.478, 1.325], [10.827, 2.269, 8.158], [2.466, 5.775, 8.604], [1.876, 3.214, 2.301], [10.536, 7.601, 8.452], [2.988, 0.692, 5.076], [7.36, 3.158, 9.248], [0.612, 5.42, 0.173], [8.244, 8.685, 10.295], [10.09, 8.004, 2.008], [1.015, 5.533, 5.569], [2.683, 8.297, 3.539], [0.069, 2.363, 4.803], [6.105, 6.09, 8.533], [3.764, 3.839, 5.559], [4.469, 7.128, 5.978]], "O": [[5.447, 9.684, 1.275], [0.357, 5.721, 9.043], [4.313, 2.163, 6.674], [6.895, 5.852, 2.073], [2.282, 4.593, 6.884], [4.668, 4.427, 1.243], [9.252, 2.204, 9.702], [0.386, 4.316, 4.065], [9.913, 7.034, 3.889], [3.085, 2.135, 0.96], [1.25, 8.213, 1.954], [7.676, 6.66, 9.926], [1.611, 2.033, 9.132], [6.506, 7.441, 6.88], [8.107, 5.296, 5.097], [2.543, 6.77, 4.978], [5.583, 4.243, 9.441], [8.935, 3.52, 2.815], [7.537, 10.634, 10.297], [6.551, 10.345, 6.258], [6.151, 1.863, 10.764], [9.801, 5.997, 1.277], [8.004, 8.22, 1.368], [0.472, 1.686, 2.844], [4.099, 1.343, 9.49], [5.338, 4.656, 4.251], [8.664, 1.136, 1.758], [5.09, 7.27, 0.015], [7.21, 10.837, 3.484], [6.979, 2.641, 5.459], [3.019, 4.639, 10.225], [10.169, 0.334, 7.802], [0.97, 10.65, 0.714], [2.837, 10.569, 7.109], [2.102, 7.043, 10.609], [6.832, 1.373, 8.065], [8.069, 4.029, 0.146], [7.632, 4.598, 7.65], [4.999, 0.63, 4.672], [6.3, 2.463, 2.519], [2.067, 10.3, 3.716], [2.872, 9.554, 10.166], [10.491, 8.38, 10.501], [10.257, 3.48, 6.582], [3.859, 7.256, 8.041], [5.349, 9.667, 9.081], [10.249, 6.351, 6.614], [10.202, 9.808, 3.099], [8.741, 8.791, 8.282], [4.131, 7.237, 2.4], [1.956, 5.271, 1.834], [2.711, 2.722, 4.196], [9.249, 1.119, 4.773], [4.24, 8.882, 4.922], [1.209, 1.314, 6.129], [5.121, 5.193, 6.678], [6.551, 8.213, 3.856], [8.727, 8.943, 5.441], [0.285, 3.41, 0.671], [0.649, 8.597, 6.937]], "Sn": [[3.517, 6.057, 0.826], [9.414, 2.723, 0.876], [7.842, 2.039, 3.672], [6.06, 7.773, 1.969], [4.355, 3.065, 10.623]], "Zn": [[10.499, 8.067, 5.469], [2.071, 0.978, 10.686], [2.974, 1.465, 7.911], [0.827, 10.505, 7.046], [3.546, 9.215, 8.168], [9.761, 5.168, 3.262], [8.721, 0.37, 8.938], [7.974, 7.157, 4.555]]}}, "structure_relaxed_by_dft": {"cubic_cell_side_angstrom": 10.909, "positions_angstrom": {"Ga": [[8.032, 5.767, 0.589], [8.845, 10.305, 4.204], [5.791, 0.507, 9.356], [9.095, 4.898, 6.647], [6.539, 4.456, 5.728], [5.763, 9.869, 4.551], [1.382, 8.825, 0.156], [0.731, 10.829, 2.498], [5.927, 1.279, 6.298], [5.881, 4.256, 2.556], [4.564, 9.024, 10.611], [7.507, 8.945, 6.936]], "In": [[6.708, 0.474, 1.326], [10.811, 2.271, 8.145], [2.458, 5.763, 8.568], [1.876, 3.207, 2.277], [10.513, 7.586, 8.427], [2.978, 0.694, 5.046], [7.349, 3.152, 9.244], [0.603, 5.424, 0.169], [8.219, 8.659, 10.278], [10.068, 7.985, 2.007], [0.992, 5.526, 5.562], [2.657, 8.272, 3.54], [0.061, 2.368, 4.787], [6.06, 6.083, 8.536], [3.733, 3.853, 5.528], [4.475, 7.109, 5.953]], "O": [[5.428, 9.651, 1.269], [0.348, 5.704, 9.013], [4.32, 2.204, 6.664], [6.875, 5.845, 2.081], [2.248, 4.563, 6.871], [4.648, 4.417, 1.24], [9.243, 2.194, 9.685], [0.397, 4.31, 4.046], [9.909, 7.023, 3.889], [3.08, 2.105, 0.953], [1.254, 8.189, 1.945], [7.662, 6.641, 9.899], [1.617, 2.014, 9.115], [6.497, 7.407, 6.864], [8.086, 5.279, 5.079], [2.549, 6.73, 4.968], [5.563, 4.226, 9.424], [8.909, 3.504, 2.819], [7.508, 10.602, 10.278], [6.525, 10.323, 6.255], [6.131, 1.863, 10.752], [9.776, 5.98, 1.288], [7.983, 8.204, 1.378], [0.442, 1.701, 2.815], [4.087, 1.315, 9.465], [5.312, 4.67, 4.25], [8.646, 1.116, 1.755], [5.09, 7.235, 10.901], [7.187, 10.804, 3.472], [6.972, 2.638, 5.455], [3.003, 4.625, 10.191], [10.181, 0.319, 7.815], [0.931, 10.627, 0.682], [2.869, 10.568, 7.07], [2.112, 7.043, 10.559], [6.835, 1.372, 8.055], [8.046, 4.001, 0.171], [7.592, 4.59, 7.643], [4.989, 0.648, 4.659], [6.271, 2.451, 2.525], [2.066, 10.287, 3.681], [2.864, 9.573, 10.135], [10.461, 8.335, 10.486], [10.223, 3.471, 6.564], [3.857, 7.243, 8.019], [5.354, 9.617, 9.035], [10.21, 6.357, 6.608], [10.179, 9.783, 3.089], [8.733, 8.781, 8.276], [4.112, 7.234, 2.384], [1.95, 5.27, 1.828], [2.711, 2.711, 4.166], [9.228, 1.118, 4.778], [4.208, 8.871, 4.917], [1.212, 1.332, 6.117], [5.083, 5.179, 6.687], [6.521, 8.182, 3.869], [8.712, 8.918, 5.442], [0.292, 3.419, 0.658], [0.698, 8.564, 6.924]], "Sn": [[3.508, 6.045, 0.815], [9.413, 2.7, 0.885], [7.82, 2.032, 3.673], [6.044, 7.755, 1.977], [4.335, 3.052, 10.596]], "Zn": [[10.494, 8.07, 5.457], [2.145, 0.891, 10.619], [2.97, 1.507, 7.867], [0.858, 10.484, 7.043], [3.552, 9.198, 8.119], [9.744, 5.156, 3.25], [8.694, 0.366, 8.902], [7.966, 7.14, 4.563]]}}, "run_times": ["melt and quench on the learned potential PET-MAD-S 1.6 (with VASP's single points, to correct its pressure), 6 runs (99 to 101 atoms): 2,842 to 4,028 s each on 16 vCPUs (AMD EPYC).", "r²SCAN+rVV10 relaxation in VASP, 6 runs (99 to 101 atoms): 1,032 to 8,059 s each on 16 vCPUs (AMD EPYC, Intel Xeon).", "r²SCAN response to a field in VASP, 4 runs (99 to 101 atoms): 1,328 to 3,614 s each on 16 vCPUs (AMD EPYC, Intel Xeon).", "r²SCAN+rVV10 force constants in VASP, 4 runs (99 to 101 atoms): 1,637 to 3,466 s each on 16 vCPUs (AMD EPYC).", "r²SCAN+rVV10 elastic constants in VASP, 6 runs (99 to 101 atoms): 2,542 to 5,864 s each on 16 vCPUs (AMD EPYC, Intel Xeon).", "HSE06 levels in VASP, 4 runs (99 to 101 atoms): 204 to 538 s each on 16 vCPUs (AMD EPYC, Intel Xeon).", "r²SCAN optical spectrum in VASP, 4 runs (99 to 101 atoms): 1,317 to 3,101 s each on 16 vCPUs (AMD EPYC, Intel Xeon)."]}